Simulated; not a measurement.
{"fragment": "CH3CH2O", "formula": "C2H5O", "covered_by": "N(CH3)2*, 5 in the cell, or 4.5 a nm²", "face": "Mo(110)", "about": "Part of a network of reactions for the thermal atomic layer deposition of Mo on itself. The slab was cut from the crystal at rev-vdW-DF2's lattice (a = 3.149 Å), and is 6.7 Å thick, with its lowest 50% of atoms held. In rev-vdW-DF2's tests of this slab with Cl, CO and an adatom, a finer k-mesh than the energies' moved an energy of adsorption by up to 0.03 eV (1.5%), a wider cell (where the site was the same) by 0.02 eV (0.8%), and more held layers by 0.02 eV (0.9%), where the percentages are of those energies' mean size. ", "method": "Plane-wave PAW DFT in our DFT code. rev-vdW-DF2 made the structures and vibrations, from starts that learned potentials proposed, and r²SCAN+rVV10, optB88-vdW and RPBE are single points on those structures. optB88-vdW is close kin to rev-vdW-DF2, so their agreement shows little. RPBE has no dispersion, so it binds large fragments too weakly, to the slab and to each other. A star marks what is adsorbed. Energies are electronic, with no zero-point energy unless they say so. PET-MAD ran with D3 dispersion. The slab is Mo64, with its lowest 32 atoms held, in a cell of 1.12 nm² by 25 Å, with a dipole correction. Its k-mesh is 2×2 shifted for structures and 3×3 for energies, which are extrapolated from a Gaussian smearing of 0.2 eV. Each energy had a search for lower electronic states. rev-vdW-DF2's also tested for a magnet, and the other methods have spin only where it found one. In a bond or a structure the slab's atoms are marked (s) and the layer's (l), and z is from the slab's highest atom under the layer alone. Atoms count as bonded within 1.22 times the sum of their covalent radii plus 0.1 Å, and hollows of different stacking aren't told apart. Wavenumbers are with the slab held still, so by the reduced mass the stretch of a bond to one of its atoms is too low, by up to about half where that atom is much the lighter. The layer is held still too, so the stretch of a heavy atom's bond to one of its light atoms can be several times too low. The layer's copies are spectators, and whatever the equation names is added to them. Every structure has that same count, which stay whole on the slab but are arranged anew, and its energy is taken against the layer alone, as its own search arranged it, which needn't be the lowest way. What is added can squeeze the spectators into the rest of a small cell, which can cost more than on a wide face at this coverage. Only a metal atom that is added, bare or in a complex, may bond to spectators, and not if one of its ligands is their like. Any other bond to one counts as another species, and so as another step. Whether such a layer would form, or last at a process's temperature, isn't tested here.", "the_layer_alone_in_rev-vdW-DF2": {"copies_by_their_bonds": {"N to 2 Mo": 3, "H to 1 Mo; N to 2 Mo": 2}}, "known_errors": ["Against 9 binding energies of H, O and small molecules on Ru, Rh and Ir, derived from measurements, the mean absolute error was 0.33 eV (29% of the mean size) in rev-vdW-DF2, 0.49 (43%) in r²SCAN+rVV10, 0.33 (29%) in optB88-vdW and 0.29 (25%) in RPBE. In rev-vdW-DF2, all of them were too strong. RPBE's error is mostly that of NH₃ and two alkanes, which it binds too weakly or not at all. In rev-vdW-DF2, 7 differences between them of over 0.2 eV (0.61 on average) were 25% off, and 100% had the right sign. So rev-vdW-DF2 missed our pass mark (0.2 eV and 25%, with differences under 50% off and 85% right in sign). Trends between faces are barely tested. No measured case had a halogen, a precursor or a large ligand, or was on Mo or a compound.", "That check is of clean faces. Among spectators only two values were checked, water's binding among O on Ru and CO's barrier to burning among O on Rh (with 0.44 of a layer, against the measured 0.5), and the mean absolute error was 0.18 eV (20% of the mean size) in rev-vdW-DF2, 0.33 (37%) in r²SCAN+rVV10, 0.18 (21%) in optB88-vdW and 0.27 (30%) in RPBE. These are too few for a pass.", "A lower arrangement may exist. A fragment that is no step's reactant has seldom had such a start.", "Of 161 random states and tops on covered faces, a search twice as long from another seed found one lower by over 0.1 eV for 29 (18%), by 1.12 eV at most, and only a higher one for 25. It found one for 1 of the 2 that had none.", "In 14 random cases with no spin in the narrower cells, VASP's r²SCAN+rVV10 gave the saddles' heights over their two ends within 0.008 eV of this program's on average (1.0% of their mean size), and 0.04 eV at worst."], "search": "The learned potential PET-MAD relaxed 72 starts, and then 32 changes to the lowest. Some were set aside, as a spectator broke up (3 starts). Another learned potential relaxed the lowest again. DFT relaxed 4 of the proposed structures.", "reaction": "2 CH4(g) + H2O(g) → CH3CH2O* + 2.5 H2(g)", "its_energy_eV": {"covered": {"rev-vdW-DF2": 0.46, "r²SCAN+rVV10": 0.47, "optB88-vdW": 0.26, "RPBE": 2.16, "range": "1.90 eV, 227% of their mean size (0.21 eV without RPBE)", "signs": "agree"}, "clean": {"rev-vdW-DF2": -0.16, "r²SCAN+rVV10": -0.14, "optB88-vdW": -0.27, "RPBE": 0.97}}, "rise_from_the_clean_face_eV": {"rev-vdW-DF2": 0.61, "r²SCAN+rVV10": 0.61, "optB88-vdW": 0.52, "RPBE": 1.19, "range": "0.67 eV, 91% of their mean size (0.09 eV without RPBE)", "signs": "agree"}, "in_rev-vdW-DF2": {"bonded": "O to 3 Mo", "bonded_on_the_clean_face": "O to 3 Mo", "bonds_to_the_slab_Å": {"O8–Mo(s)": [2.13, 2.26, 2.32]}, "own_bonds_Å": {"C1–H2": 1.1, "C1–H3": 1.1, "C1–H4": 1.1, "C1–C5": 1.51, "C5–H6": 1.1, "C5–H7": 1.1, "C5–O8": 1.45}, "bader_charge_e": -0.66, "bader_charges_e": {"C1": 0.01, "H2": -0.0, "H3": -0.01, "H4": 0.0, "C5": 0.47, "H6": 0.01, "H7": -0.01, "O8": -1.14}, "work_function_eV": {"the_layer_alone": 3.07, "with_it": 2.91}, "wavenumbers_cm-1": "118 141 176 187 216 270 381 459 772 837 1002 1075 1117 1258 1329 1342 1408 1426 1442 2929 2943 2992 2997 3035", "to_the_nearest_spectators_Å": ["H7–H(l) 1.82", "H6–H(l) 2.08", "H4–H(l) 2.11"], "structure_Å": "C1 0.00 0.00 3.14; H2 0.86 0.68 3.13; H3 -0.35 -0.11 4.18; H4 -0.80 0.45 2.54; C5 0.34 -1.36 2.58; H6 -0.57 -1.99 2.58; H7 1.09 -1.87 3.20; O8 0.82 -1.32 1.22; Mo(s) -0.31 -0.37 -0.32; Mo(s) 0.75 -2.96 -0.33; Mo(s) 2.51 -0.41 -0.08; H(l) 2.91 -1.89 3.07; H(l) -0.93 -4.03 2.64; H(l) -2.81 1.09 2.73"}, "run_times": ["a search for a fragment's layers with the learned potential PET-MAD (136 atoms): 2,316 s on 16 vCPUs (AMD EPYC).", "anneals by molecular dynamics, and relaxations with a learned potential, and not DFT (109 atoms): 113 s on one shared H100.", "relaxations with a learned potential, and not DFT, 2 runs (109 to 117 atoms): 1 to 2 s each on one shared H100.", "rev-vdW-DF2 relaxation of a slab in our DFT code, 9 runs (109 to 117 atoms): 74 to 491 s each on 16 vCPUs (AMD EPYC, Intel Xeon).", "rev-vdW-DF2 single point on a slab in our DFT code, with a search for lower electronic states, 3 runs (109 to 117 atoms): 50 to 1,419 s each on 16 vCPUs (AMD EPYC, Intel Xeon).", "a search for a fragment's poses with the learned potential PET-MAD (72 atoms): 325 s on 16 vCPUs (AMD EPYC).", "a search for a fragment's poses among spectators with the learned potential PET-MAD (117 atoms): 1,377 s on 16 vCPUs (Intel Xeon).", "r²SCAN+rVV10 single point on a slab in our DFT code, with a search for lower electronic states, 2 runs (109 to 117 atoms): 133 to 271 s each on 16 vCPUs (AMD EPYC).", "optB88-vdW single point on a slab in our DFT code, with a search for lower electronic states, 2 runs (109 to 117 atoms): 53 to 139 s each on 16 vCPUs (AMD EPYC, Intel Xeon).", "RPBE single point on a slab in our DFT code, with a search for lower electronic states, 2 runs (109 to 117 atoms): 45 to 50 s each on 16 vCPUs (AMD EPYC).", "rev-vdW-DF2 force constants of an adsorbate by finite differences in our DFT code, 2 runs (117 atoms): 361 to 807 s each on 16 vCPUs (AMD EPYC, Intel Xeon)."]}